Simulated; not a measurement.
{"formula": "La3Co3In", "space_group": "Cmcm", "property": "Bader charges", "method": {"name": "r²SCAN, with Bader's analysis of the density", "program": "our DFT code", "known_error": "In our tests on over 100 crystals, our DFT code's and VASP's mean charges of an element differed by 0.01 e in the median, and by about 0.3 e at most, in perchlorates, where our DFT code's match a calculation with all the electrons."}, "notes": ["Sites are numbered by element in the order of the structure's list, and are given only where an element's atoms differ by 0.05 e or more.", "A Bader charge is not an oxidation state: in a salt it's usually smaller, and in an alloy it also counts how the atoms share the space.", "Our own script averages the atoms' charges, and gives any maximum of the density on a bond between two like atoms of a non-metal or metalloid to those atoms.", "Electrons between the atoms, as in an electride, count as an atom's unless the density has a maximum there.", "The remaining notes are on the crystal's structure and ground state.", "r²SCAN puts the magnetic metals Cr, Fe and Co too low in energy beside many of their compounds, so one that has been made can seem unstable, most of all where that element is among its competing phases.", "r²SCAN can give a metal moments that are too large, or that the real one lacks, and can choose the wrong order."], "values": {"mean_charges_e": {"La": 1.15, "Co": -0.9, "In": -0.75}, "charges_of_unlike_sites_e": {"Co1": -1.04, "Co2": -0.83}, "mean_basin_volumes_Å3": {"La": 24.5, "Co": 20.4, "In": 27.1}}, "structure": {"cell": {"a": 4.406, "b": 10.717, "c": 13.719}, "sites": [["La", "4c", 0, 0.001, 0.25], ["La", "8f", 0, 0.289, 0.1032], ["Co", "4c", 0, 0.686, 0.25], ["Co", "8f", 0, 0.4134, 0.6053], ["In", "4a", 0, 0, 0]], "relaxed_in": "r²SCAN", "starting_structure": "a guess, made by putting other elements into a known structure and scaling its cell"}, "ground_state": {"method": "r²SCAN", "program": "our DFT code", "energy_above_hull_meV_per_atom": 142, "magnetic_order": "antiferromagnetic"}, "run_times": {"this_property": ["Our DFT code, r²SCAN single point with Bader charges (28 atoms, 144 k-points, spin-polarised): 72 s on 16 vCPUs (AMD EPYC)."]}}